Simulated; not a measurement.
{"formula": "Pd5Ag2Bi2", "space_group": "C2/m", "property": "orbital make-up of the electronic states", "method": {"name": "r²SCAN, with Löwdin's projections of the states", "program": "our DFT code", "known_error": "In our tests on 61 crystals, our DFT code and VASP agreed within 0.05 eV on a centre and 1 point on a share nine times in ten, but another choice of orbitals often changes a share by 10 to 60% of itself, and typically moves a centre by 0.1 eV, or by 0.3 for an early metal's d and 0.7 for a metal's p."}, "notes": ["Our DFT code projects the states on free atoms' orbitals, made orthogonal by Löwdin's method, and our own script averages over energy, so counts and shares are approximate.", "A shell's centre is the mean energy of the middle 80% of its filled states, over all its element's atoms, and its marks are the means around their 10% and 90% points. Its count includes its share of the bonds, so a formally empty shell has one too.", "Energies are from the Fermi level, and states are counted down to −12 eV, or −17 for Bi 6s and Bi 6p. A shell may have gaps between its marks, so its centre is a mean and needn't be a level. Weight in a distant band can pull a mark far out, and the centre too.", "Densities of states are of both spins, and are converged to about 5%, except beside narrow peaks and in dips. Those at the Fermi level are averaged over about 0.1 eV, so beside a steep edge they take in its tail.", "The rest of the states lies in shells that aren't named, such as most elements' outer s, or in no orbital, as between the atoms. Most metals' empty p shells aren't projected on, so their neighbours' counts and shares take in part of that weight.", "These states are calculated without spin–orbit coupling, which would split Bi 6p."], "values": {"filled_shells": {"Pd 4d": {"electrons_per_atom": 9.4, "centre_eV": -2.49, "lower_mark_eV": -4.4, "upper_mark_eV": -1.0}, "Ag 4d": {"electrons_per_atom": 9.9, "centre_eV": -4.54, "lower_mark_eV": -5.5, "upper_mark_eV": -2.7}, "Bi 6s": {"electrons_per_atom": 1.8, "centre_eV": -11.0, "lower_mark_eV": -12.4, "upper_mark_eV": -3.0}, "Bi 6p": {"electrons_per_atom": 3.1, "centre_eV": -3.75, "lower_mark_eV": -5.8, "upper_mark_eV": -0.6}}, "states_at_the_fermi_level_per_eV_per_atom": 0.56, "mean_states_per_eV_per_atom_in_ranges_from_the_fermi_level": {"−1.5 to 0 eV": 1.01, "−0.3 to 0 eV": 0.57, "0 to 0.3 eV": 0.46, "0 to 1.5 eV": 0.34}, "shares_at_the_fermi_level_percent": {"Pd 4d": 46, "Bi 6p": 28, "Bi 6s": 4, "Ag 4d": 2, "the rest": 20}, "states_at_the_fermi_level_per_eV_per_atom_of_its_element": {"Pd 4d": 0.46, "Ag 4d": 0.063, "Bi 6s": 0.11, "Bi 6p": 0.71}}, "structure": {"cell": {"a": 13.033, "b": 4.272, "c": 6.213, "beta": 108.55}, "sites": [["Pd", "2a", 0, 0, 0], ["Pd", "4i", 0.1035, 0, 0.659], ["Pd", "4i", 0.4334, 0, 0.6444], ["Ag", "4i", 0.2152, 0, 0.3477], ["Bi", "4i", 0.3625, 0, 0.0394]], "relaxed_in": "r²SCAN", "starting_structure": "a calculated one from the Alexandria database"}, "ground_state": {"method": "r²SCAN", "program": "our DFT code", "energy_above_hull_meV_per_atom": 92, "magnetic_order": "none"}, "notes_on_the_results": {"notes": ["Within 1.5 eV of the Fermi level the density of states, per eV and atom and averaged over about 0.1 eV, is highest (1.90) at −1.45 eV. Within 1.5 eV of the Fermi level it is lowest (0.27) at +0.90 eV."]}, "run_times": {"this_property": ["Our DFT code, r²SCAN single point with density of states (9 atoms, 486 k-points, 2,816-point k-mesh for the density of states): 87 s on 16 vCPUs (Intel Xeon)."]}}